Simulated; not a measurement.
{"formula": "La2BiO5", "space_group": "C2", "property": "spin–orbit splittings at the band edges", "method": {"name": "r²SCAN with spin–orbit coupling", "program": "dft", "known_error": "In our tests on 11 semiconductors with no atom heavier than tellurium, r²SCAN's split-off energies were typically 5% under the measured ones (in Carrier and Wei, arXiv:cond-mat/0403409), while its gaps are usually too narrow, and its spin splittings have had only one test against measurement (Sakano et al., arXiv:1205.3005)."}, "notes": ["The bands, and so the gap, were made self-consistent with spin–orbit coupling, with no atom moved.", "Coordinates of k are in the reciprocal axes of the conventional cell.", "The remaining notes are on the crystal's structure and ground state.", "The gap in r²SCAN is typically 20 to 30% too narrow, by our tests."], "structure": {"cell": {"a": 5.684, "b": 17.008, "c": 5.613, "beta": 93.78}, "sites": [["La", "2a", 0, 0, 0], ["La", "2a", 0, 0.3247, 0], ["La", "2a", 0, 0.6618, 0], ["La", "2b", 0, 0.1633, 0.5], ["Bi", "2b", 0, 0.5115, 0.5], ["Bi", "2b", 0, 0.8074, 0.5], ["O", "4c", 0.1603, 0.4259, 0.7337], ["O", "4c", 0.2351, 0.7451, 0.2616], ["O", "4c", 0.2383, 0.585, 0.7373], ["O", "4c", 0.2495, 0.2531, 0.2447], ["O", "4c", 0.248, 0.5518, 0.2616]], "relaxed_in": "r²SCAN", "starting_structure": "a calculated one from the Alexandria database"}, "values": {"r²SCAN_gap_without_the_coupling_eV": 1.31, "r²SCAN_gap_with_the_coupling_eV": 1.31, "valence_top_at": "near k = (0.42, 0.98, −0.38)", "conduction_bottom_at": "zone-boundary point k = (0, 1, 0)", "valence_spin_splitting_meV": 71, "conduction_spin_splitting_meV": 0, "conduction_spin_splitting_coefficient_α_eV_Å": 0.07}, "ground_state": {"method": "r²SCAN", "program": "dft", "energy_above_hull_meV_per_atom": 109, "magnetic_order": "none"}, "notes_on_the_results": {"notes": ["Without the coupling, neither edge is a threefold level that lies clear of the other bands, so no split-off energy is given.", "Spins at the valence edge: the band's two branches lie 71 meV apart, with their spins along [3 0 2]. The edge is a valley away from the k-points at which time reversal makes them meet, so it has no linear coefficient. Of such points the band comes nearest to the edge at the zone-boundary point k = (0.5, 0.5, −0.5), 43 meV lower, near which its branches part by 2αk, with α of 0.22 eV Å roughly along [3 −1 −3], 0.10 roughly along [1 0 1], and next to nothing at right angles to both.", "Spins at the conduction edge: the band's two branches lie within 1 meV of each other. Near the zone-boundary point k = (0, 1, 0) they part by 2αk, with a linear coefficient α of 0.07 eV Å roughly along [2 0 −3], under 0.05 roughly along [3 0 2], and next to nothing at right angles to both. The spins circle round the point at right angles to k, in Rashba's pattern. Their component along any one axis makes up at most 79% of their squared length, with each direction of k weighted by its splitting squared. Rashba's pattern makes up 86% of the spins' squared length, with the same weights."]}, "run_times": {"this_property": ["r²SCAN+SOC single point with band energies (16 atoms, 32 k-points, with a search for the band edges over many further k-points): 59 s on 16 vCPUs (AMD EPYC)."]}}